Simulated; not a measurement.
{"material": "GaSe-type AlSe on SnS₂, parallel", "series": ["One layer on SnS₂, parallel, on a common lattice: the upper layer changes", "GaSe-type AlSe on one layer, parallel, on a common lattice: the lower layer changes"], "method": "Plane-wave PAW DFT in VASP, with static nuclei and a dipole correction, for a free-standing stack. It's relaxed in r²SCAN+rVV10 at 380 eV and 12×12 k-points, and again in each of rev-vdW-DF2, optB86b-vdW and LDA, on that method's own lattice. The layers are strained to one lattice, at which their tensions cancel, so there is no moiré. HSE06-D3(BJ) gives single points on the r²SCAN+rVV10 structures, at 350 eV and 9×9 k-points. Levels are generalised Kohn–Sham ones, on the mesh and the lines of symmetry, or for HSE06 on its mesh and at the main method's edges and valleys. Spin–orbit coupling is left out unless it's named, and starts with spin were tried in r²SCAN+rVV10. Each layer's type of structure is assumed, and it may never have been made in that form. The whole upper layer is shifted along the cell's long diagonal, and at each shift only its mean place in the plane is held. Each stacking keeps its symmetry, which in the hollows is threefold. Barriers and stresses are read from a Fourier series through those energies and slopes. Real bilayers switch by moving their walls, so the barrier gives no coercive field. The FFT grids are set by hand, so that compared runs share them, and VASP warns wherever one is under its accurate size.", "definitions": "In the eclipsed stacking the facing anions lie over each other, and the hollow ones are a third and two thirds of the cell's long diagonal from it. A stacking's letters are its planes' sites from the bottom, with capitals for the anions and a space between layers. Two layers are parallel if the sites run the same way from the first plane of each to its second. The binding energy is against the layers alone on the same lattice, per area of one interface, and a spacing is between the facing planes of atoms. The potential's step is the electrostatic potential in the vacuum above less that below, and so is positive where the dipole points up. An electron's vacuum level is that much higher below than above. The polarisation is the dipole per area, which is ε₀ times the step. The moved electrons are those that cross the middle of a gap as the layers are put together.", "known_errors": ["Against measurements, r²SCAN+rVV10's mean absolute error, as a share of their mean, is 16% for the steps of BN's and four dichalcogenides' parallel stacks of 2 to 6 layers (chiefly Wang et al., arXiv:2108.07659, and Cao et al., arXiv:2407.20303; 14 values, mostly too low; 18% in changes between like cases, with 13 of 16 the right way; mark met); 2.8% for a BN bilayer's steps up to 1.7 GPa (arXiv:2609.30491; 5 values, mostly too high; 13% in changes between like cases, with 10 of 10 the right way; mark met); 6% for the splittings at K between the layers of WSe₂ (2 values; 36% in changes between like cases, with 1 of 1 the right way; mark met); 7% for bilayers' shear modes (10 values, mostly too low; 29% in changes between like cases, with 4 of 4 the right way; mark met); 6% for their breathing modes (7 values, mostly too low; 48% in changes between like cases, with 5 of 5 the right way; mark met); 51% for a shear wall's width in WS₂ (Weston et al., arXiv:1911.12664, who don't define it; 1 value, too high; mark missed); 0.3% for hexagonal layers' lattice constants, against their bulk crystals' (11 values, mostly too high; 2.2% in changes between like cases, with 53 of 53 the right way; mark met); 1.6% for the distances between layers' middles, against their bulk crystals' (13 values, mostly too high; 3.4% in changes between like cases, with 67 of 67 the right way; mark met). The marks are our own, and were set beforehand.", "Barriers and binding energies weren't checked against measurements. In an early sample of these bilayers, the bridge's energy differs from the RPA's by 6% (40 cases, and 30% at worst) in r²SCAN+rVV10, and by 77% (40 cases, mostly above, and 124% at worst) in HSE06-D3(BJ). Neither the RPA nor HSE06-D3(BJ) has its own spacings, on which that energy depends steeply.", "The LDA has no long-range dispersion. Its binding energies in an early sample of bilayers differ from r²SCAN+rVV10's by 34% (144 cases, mostly below, and 50% at worst).", "In an early sample, Quantum ESPRESSO differs from VASP by 7% (47 cases, mostly below, and at worst −9.9 against +1.9 mV) in the step, and 11% (56 cases, mostly below, and 18% at worst) in the bridge's energy. Each such percentage is the sum of the differences' sizes over the sum of the values'. A later case can differ by more than the sample's worst.", "A Janus layer's own step differs between the codes through Quantum ESPRESSO's potentials, which were made for PBE. In one MoSSe layer its step is 11% under VASP's with PseudoDojo's and 5% over with SG15's, while harder potentials move VASP's by under 2%.", "Band edges and gaps weren't checked against measurements. These methods' gaps, HSE06's included, are usually under a free layer's quasiparticle gap."], "layers_from_the_bottom": [{"layer": "SnS₂", "structure": "octahedral (T)", "r²SCAN+rVV10": {"own_lattice_constant_A": 3.655, "strain_percent": 1.19, "size_of_its_own_step_V": 0.0}}, {"layer": "GaSe-type AlSe", "structure": "of GaSe's type", "r²SCAN+rVV10": {"own_lattice_constant_A": 3.741, "strain_percent": -1.14, "size_of_its_own_step_V": 0.0}}], "symmetry": "The two hollow stackings aren't related by symmetry, so they can differ in energy, and their dipoles needn't be opposite.", "lattice_constant_A": {"r²SCAN+rVV10": 3.699, "rev-vdW-DF2": 3.716, "optB86b-vdW": 3.71, "LDA": 3.657}, "binding_energy_in_the_lower_hollow_meV_per_A2": {"r²SCAN+rVV10": 14.9, "LDA": 9.75}, "stackings": {"first hollow": {"sites": "AbC AbbA", "spacing_A": {"r²SCAN+rVV10": 3.199, "rev-vdW-DF2": 3.061, "optB86b-vdW": 3.072, "LDA": 2.937}, "potential's_step_mV": {"r²SCAN+rVV10": 93.6, "rev-vdW-DF2": 167.2, "optB86b-vdW": 154.8, "LDA": 177.9, "HSE06-D3(BJ)": 58.3}, "upward_force_left_on_the_upper_layer_eV_per_A_per_cell": {"HSE06-D3(BJ)": -0.082}, "electrons_moved_up_1e12_per_cm2": {"r²SCAN+rVV10": [-2.8]}, "shear_mode_of_rigid_layers_per_cm": {"r²SCAN+rVV10": 16.6, "rev-vdW-DF2": 18.4, "optB86b-vdW": 18.2, "LDA": 19.4}, "breathing_mode_of_rigid_layers_per_cm": {"r²SCAN+rVV10": 29.7, "rev-vdW-DF2": 31.1, "optB86b-vdW": 31.0, "LDA": 31.2}, "gap_eV": {"r²SCAN+rVV10": 0.906, "rev-vdW-DF2": 0.644, "rev-vdW-DF2 with spin–orbit coupling": 0.634, "optB86b-vdW": 0.67, "LDA": 0.679, "HSE06": 1.383}, "valence_and_conduction_edges_against_the_vacuum_above_eV": {"r²SCAN+rVV10": [-6.055, -5.149], "rev-vdW-DF2": [-5.995, -5.352], "rev-vdW-DF2 with spin–orbit coupling": [-5.981, -5.347], "optB86b-vdW": [-5.972, -5.301], "LDA": [-5.975, -5.296], "HSE06": [-6.346, -4.964]}, "their_places": {"r²SCAN+rVV10": ["0.31 of the way from Γ to K, with 7% and 93% on the layers from the bottom", "M, with 98% and 2% on the layers from the bottom"], "rev-vdW-DF2 with spin–orbit coupling": ["0.31 of the way from Γ to K, with 10% and 90% on the layers from the bottom", "M, with 97% and 3% on the layers from the bottom"], "HSE06": ["0.33 of the way from Γ to K, with 6% and 94% on the layers from the bottom", "M, with 98% and 2% on the layers from the bottom"]}}, "second hollow": {"sites": "AbC BccB", "energy_over_the_first_hollow_meV_per_cell": {"r²SCAN+rVV10": -1.25, "optB86b-vdW": 2.84, "LDA": 1.08, "HSE06-D3(BJ)": 2.42}, "spacing_A": {"r²SCAN+rVV10": 3.219, "rev-vdW-DF2": 3.109, "optB86b-vdW": 3.124, "LDA": 2.988}, "potential's_step_mV": {"r²SCAN+rVV10": 88.4, "rev-vdW-DF2": 146.7, "optB86b-vdW": 134.7, "LDA": 153.0, "HSE06-D3(BJ)": 54.5}, "upward_force_left_on_the_upper_layer_eV_per_A_per_cell": {"HSE06-D3(BJ)": -0.08}, "electrons_moved_up_1e12_per_cm2": {"r²SCAN+rVV10": [-2.79]}, "shear_mode_of_rigid_layers_per_cm": {"r²SCAN+rVV10": 16.4, "rev-vdW-DF2": 17.0, "optB86b-vdW": 16.8, "LDA": 18.1}, "breathing_mode_of_rigid_layers_per_cm": {"r²SCAN+rVV10": 31.0, "rev-vdW-DF2": 32.5, "optB86b-vdW": 32.1, "LDA": 33.2}, "gap_eV": {"r²SCAN+rVV10": 0.891, "rev-vdW-DF2": 0.615, "rev-vdW-DF2 with spin–orbit coupling": 0.606, "optB86b-vdW": 0.645, "LDA": 0.651, "HSE06": 1.375}, "valence_and_conduction_edges_against_the_vacuum_above_eV": {"r²SCAN+rVV10": [-6.062, -5.171], "rev-vdW-DF2": [-6.01, -5.395], "rev-vdW-DF2 with spin–orbit coupling": [-5.997, -5.391], "optB86b-vdW": [-5.987, -5.342], "LDA": [-5.996, -5.345], "HSE06": [-6.352, -4.977]}, "their_places": {"r²SCAN+rVV10": ["0.31 of the way from Γ to K, with 7% and 93% on the layers from the bottom", "M, with 99% and 1% on the layers from the bottom"], "rev-vdW-DF2 with spin–orbit coupling": ["0.31 of the way from Γ to K, with 9% and 91% on the layers from the bottom", "M, with 98% and 2% on the layers from the bottom"], "HSE06": ["0.33 of the way from Γ to K, with 6% and 94% on the layers from the bottom", "M, with 99% and 1% on the layers from the bottom"]}}, "bridge": {"sites": "midway between the hollows", "energy_over_the_first_hollow_meV_per_cell": {"r²SCAN+rVV10": 13.65, "LDA": 17.17, "HSE06-D3(BJ)": 22.21}, "spacing_A": {"r²SCAN+rVV10": 3.323, "LDA": 3.107}, "potential's_step_mV": {"r²SCAN+rVV10": 73.5, "LDA": 133.6, "HSE06-D3(BJ)": 42.4}, "upward_force_left_on_the_upper_layer_eV_per_A_per_cell": {"HSE06-D3(BJ)": -0.075}}, "eclipsed": {"sites": "AbC CaaC", "energy_over_the_first_hollow_meV_per_cell": {"r²SCAN+rVV10": 67.13, "optB86b-vdW": 76.95, "LDA": 65.64, "HSE06-D3(BJ)": 103.99}, "spacing_A": {"r²SCAN+rVV10": 3.87, "rev-vdW-DF2": 3.762, "optB86b-vdW": 3.759, "LDA": 3.728}, "potential's_step_mV": {"r²SCAN+rVV10": 10.0, "rev-vdW-DF2": 37.1, "optB86b-vdW": 28.9, "LDA": 23.7, "HSE06-D3(BJ)": -4.8}, "upward_force_left_on_the_upper_layer_eV_per_A_per_cell": {"HSE06-D3(BJ)": -0.068}}}, "sliding_between_the_hollows": {"change_in_the_step_from_the_first_to_the_second_mV": {"r²SCAN+rVV10": -5.2, "rev-vdW-DF2": -20.5, "optB86b-vdW": -20.1, "LDA": -24.9, "HSE06-D3(BJ)": -3.8}, "half_the_change_in_polarisation_pC_per_m": {"r²SCAN+rVV10": 0.023, "rev-vdW-DF2": 0.091, "optB86b-vdW": 0.089, "LDA": 0.11, "HSE06-D3(BJ)": 0.017}, "methods_agree_on_that_change's_sign": "yes", "methods_agree_on_the_lower_hollow": "no", "barrier_from_the_lower_hollow_meV_per_cell": {"r²SCAN+rVV10": 14.91, "LDA": 17.17}, "barrier_from_the_lower_hollow_meV_per_A2": {"r²SCAN+rVV10": 1.259, "LDA": 1.482}, "barrier_from_the_higher_hollow_meV_per_cell": {"r²SCAN+rVV10": 13.66, "LDA": 16.09}, "largest_shear_stress_out_of_the_lower_hollow_MPa": {"r²SCAN+rVV10": 291.0, "optB86b-vdW": 339.0, "LDA": 364.0}}, "r²SCAN+rVV10_along_the_long_diagonal": {"shift_from_the_eclipsed_stacking_A": [0.0, 1.068, 2.135, 2.669, 3.203, 3.737, 4.271, 5.338], "energy_meV_per_cell": [67.13, 42.41, 0.0, 8.04, 13.65, 7.0, -1.25, 41.94], "spacing_A": [3.87, 3.589, 3.199, 3.269, 3.323, 3.282, 3.219, 3.59], "potential's_step_mV": [10.0, 38.0, 93.6, 81.7, 73.5, 78.4, 88.4, 37.5]}, "r²SCAN+rVV10_structure_in_the_second_hollow": {"cell_A": [[3.2031, -1.8493, 0.0], [3.2031, 1.8493, 0.0], [0.0, 0.0, 26.0]], "fractional_positions": {"S": "0.0000 0.0000 0.2871; 0.6667 0.6667 0.3988", "Sn": "0.3333 0.3333 0.3429", "Se": "0.3333 0.3333 0.5227; 0.3333 0.3333 0.7115", "Al": "0.6667 0.6667 0.5675; 0.6667 0.6667 0.6666"}}, "run_times": ["r²SCAN+rVV10 relaxation in VASP, 15 runs (3 to 7 atoms): 47 to 585 s each on 8 vCPUs (AMD EPYC, Intel Xeon).", "r²SCAN+rVV10 relaxation in VASP, 5 runs (7 atoms): 640 to 926 s each on 16 vCPUs (AMD EPYC).", "r²SCAN+rVV10 single point and bands in VASP, 2 runs (7 atoms): 199 to 212 s each on 16 vCPUs (AMD EPYC).", "r²SCAN+rVV10 single points in VASP, 2 runs (7 atoms): 623 to 624 s each on 8 vCPUs (AMD EPYC).", "rev-vdW-DF2 relaxation in VASP, 18 runs (3 to 7 atoms): 31 to 503 s each on 8 vCPUs (AMD EPYC, Intel Xeon).", "rev-vdW-DF2 single point and bands in VASP, 2 runs (7 atoms): 124 to 184 s each on 8 vCPUs (AMD EPYC).", "rev-vdW-DF2 single point and bands with spin–orbit coupling in VASP, 2 runs (7 atoms): 296 to 392 s each on 16 vCPUs (AMD EPYC, Intel Xeon).", "rev-vdW-DF2 single points in VASP, 2 runs (7 atoms): 208 to 235 s each on 8 vCPUs (AMD EPYC).", "optB86b-vdW relaxation in VASP, 18 runs (3 to 7 atoms): 26 to 425 s each on 8 vCPUs (AMD EPYC, Intel Xeon).", "optB86b-vdW single point and bands in VASP, 2 runs (7 atoms): 128 to 289 s each on 8 vCPUs (AMD EPYC).", "optB86b-vdW single points in VASP, 2 runs (7 atoms): 235 to 294 s each on 8 vCPUs (AMD EPYC, Intel Xeon).", "LDA relaxation in VASP, 18 runs (3 to 7 atoms): 18 to 543 s each on 8 vCPUs (AMD EPYC, Intel Xeon).", "LDA single point and bands in VASP, 2 runs (7 atoms): 118 to 162 s each on 8 vCPUs (AMD EPYC).", "LDA single points in VASP, 2 runs (7 atoms): 181 to 365 s each on 8 vCPUs (AMD EPYC).", "HSE06-D3(BJ) single point in VASP, 4 runs (7 atoms): 654 to 1,656 s each on 32 vCPUs (AMD EPYC).", "r²SCAN+rVV10 single points with spin in VASP, 2 runs (7 atoms): 361 to 622 s each on 8 vCPUs (AMD EPYC).", "r²SCAN+rVV10 single points of the layers, together and alone, in VASP, 2 runs (7 atoms): 206 to 259 s each on 8 vCPUs (AMD EPYC).", "r²SCAN+rVV10 relaxation in VASP (7 atoms): 366 s on 32 vCPUs (AMD EPYC)."]}